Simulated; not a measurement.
{"formula": "NiCo2Ti3(PO4)6", "space_group": "R3", "property": "refractive index and optical absorption", "method": {"name": "r²SCAN+U by independent particles, moved to HSE06's gap, without excitons, local fields, phonons or spin–orbit coupling", "program": "dft", "known_error": "We have no test on magnets, and in our tests on 54 other crystals with direct gaps over 1.2 eV, it missed the refractive index measured below the gap by 3% on average."}, "notes": ["In a magnet one shift for all transitions is crude, and those within an ion's own shell, which colour many such crystals, are missing.", "The onsets share the error of HSE06's gap. In our tests on 44 magnetic insulators of 3d metals, HSE06 missed the measured gap, mostly an edge of absorption, by 0.7 eV on average, and was usually too wide.", "Coordinates of k are in the reciprocal axes of the conventional cell.", "The remaining notes are on the crystal's structure and ground state.", "In our tests on oxides, the gap in r²SCAN with a U missed measured ones by 0.5 eV on average, and was about as often too wide as too narrow.", "r²SCAN+U can choose the wrong magnetic order, or give one to a crystal that really has none."], "caution": "The crystal's structure or ground state is in some doubt; see the notes after the results.", "structure": {"cell": {"a": 8.552, "c": 20.526}, "sites": [["Ni", "3a", 0, 0, 0.0014], ["Co", "3a", 0, 0, 0.14], ["Co", "3a", 0, 0, 0.6407], ["Ti", "3a", 0, 0, 0.2847], ["Ti", "3a", 0, 0, 0.497], ["Ti", "3a", 0, 0, 0.7877], ["P", "9b", 0.0005, 0.2944, 0.8945], ["P", "9b", 0.0373, 0.665, 0.0585], ["O", "9b", -0.0018, 0.2022, 0.9558], ["O", "9b", 0.0069, 0.1767, 0.5629], ["O", "9b", 0.0244, 0.8256, 0.4508], ["O", "9b", 0.0241, 0.8327, 0.0699], ["O", "9b", 0.1467, 0.4755, 0.4996], ["O", "9b", 0.1438, 0.6694, 0.9974], ["O", "9b", 0.1712, 0.4834, 0.8844], ["O", "9b", 0.1709, 0.6857, 0.3841]], "relaxed_in": "r²SCAN+U (U = 2.4 eV on Ni, 2.3 eV on Co and 1.4 eV on Ti)", "starting_structure": "a calculated one from the Materials Project"}, "values": {"refractive_index_at_long_wavelengths": 1.84, "electronic_permittivity": 3.38, "refractive_index_at_589_nm": 1.89, "refractive_index_at_589_nm_by_polarisation": {"across c": 1.88, "along c": 1.9}, "birefringence_at_long_wavelengths": 0.024, "birefringence_at_589_nm": 0.023, "abbe_number": 22, "onset_of_direct_absorption_at_1_per_μm_eV": 3.78, "onset_above_band_gap_eV": 0.19, "onset_of_direct_absorption_at_10_per_μm_eV": 4.22, "direct_absorption_at_589_nm_per_μm": 0, "efficiency_of_an_ideal_solar_cell_0.5_μm_thick_by_direct_absorption_percent": 0.4}, "ground_state": {"method": "r²SCAN+U", "program": "dft", "energy_above_hull_meV_per_atom": 18, "magnetic_order": "ferrimagnetic", "kind_of_order_is_decided_in_this_method": false}, "notes_on_the_results": {"notes": ["Every transition is moved up by 0.90 eV, which makes the least direct gap 3.64 eV, as in HSE06. The band gap in HSE06 is 3.59 eV, and without phonons nothing is absorbed between the two.", "The transition across r²SCAN+U's least direct gap, at a point near k = (0.13, 0.2, 0.13), is forbidden or nearly so: its Kane energy 2|p|²/m is under 0.01 eV. No transition at that point up to 3.0 eV higher has a mean Kane energy of 1 eV.", "The polarisations' onsets lie close together: their spread, from where one reaches 1 per μm to where all do, is 0.03 eV.", "Up to 11 eV, the mean ε₂, smoothed by 0.1 eV, has peaks of 2.7 at 5.2 eV and 2.0 at 8.0 eV.", "The remaining notes are on the crystal's structure and ground state.", "The magnetic order is undecided, since the lowest states are too close to rank with confidence."]}, "run_times": {"this_property": ["HSE06 single point with band energies (36 atoms, 3×3×3 k-mesh, bands at 11 k-points, spin-polarised): 3.7 min on 32 vCPUs (AMD EPYC).", "r²SCAN+U single point with independent-particle optics (36 atoms, 144 k-points, 36-point k-mesh for the optics, 261 bands, k·p interpolation between the k-points, spin-polarised): 5.8 min on 16 vCPUs (AMD EPYC).", "r²SCAN+U single point with independent-particle optics (36 atoms, 144 k-points, 1 k-point for the optics, 84 empty bands, spin-polarised): 11 min on 16 vCPUs (AMD EPYC).", "Together these used 6.6 vCPU-hours."]}}